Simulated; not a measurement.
{"formula": "C12H12Na2O14Rb2", "space_group": "P-1", "property": "band gap under pressure", "method": {"name": "r²SCAN+rVV10, from cells of slightly less and more volume with the shape and atoms relaxed, at 0 K", "program": "dft", "known_error": "In our tests of r²SCAN on nine mostly stiff crystals without moments, the gap's dE/d ln V was on average 1.0 eV from the measured one and its dE/dP 7 meV per GPa, though a soft crystal's error per GPa can be many times that."}, "notes": ["The remaining notes are on the crystal's structure and ground state.", "The gap in r²SCAN+rVV10 is typically 20 to 30% too narrow, by our tests."], "caution": "Some of these results are doubtful; see the notes after them.", "structure": {"cell": {"a": 5.831, "b": 8.362, "c": 10.181, "alpha": 71.95, "beta": 78.24, "gamma": 73.01}, "sites": [["Rb", "2i", 0.2075, 0.2128, 0.7092], ["Na", "2i", 0.2633, 0.8791, 0.5614], ["H", "1a", 0, 0, 0], ["H", "1h", 0.5, 0.5, 0.5], ["H", "2i", 0.0892, 0.604, 0.6677], ["H", "2i", 0.1992, 0.3823, 0.0041], ["H", "2i", 0.4148, 0.643, 0.8211], ["H", "2i", 0.4297, 0.204, 0.0723], ["H", "2i", 0.3734, 0.5481, 0.1003], ["C", "2i", 0.087, 0.1501, 0.1082], ["C", "2i", 0.2142, 0.3404, 0.2222], ["C", "2i", 0.2456, 0.1871, 0.354], ["C", "2i", 0.2417, 0.2725, 0.0954], ["C", "2i", 0.4056, 0.5251, 0.3087], ["C", "2i", 0.4068, 0.4434, 0.1952], ["O", "2i", -0.0195, 0.4526, 0.24], ["O", "2i", 0.0539, 0.8921, 0.7862], ["O", "2i", 0.079, 0.1931, 0.4548], ["O", "2i", 0.119, 0.0966, -0.0016], ["O", "2i", 0.3307, 0.6824, 0.2938], ["O", "2i", 0.4326, 0.0665, 0.3533], ["O", "2i", 0.496, 0.4176, 0.4209]], "relaxed_in": "r²SCAN+rVV10", "starting_structure": "a measured one from the Crystallography Open Database"}, "values": {"gap_slope_with_pressure_meV_per_GPa": -58.1, "gap_slope_with_log_volume_eV": 1.07, "least_direct_gap_slope_with_log_volume_eV": 0.92, "hydrostatic_bulk_modulus_GPa": 18.4}, "ground_state": {"method": "r²SCAN+rVV10", "program": "dft", "energy_above_hull_meV_per_atom": 122, "band_gap_eV": 5.14, "magnetic_order": "none"}, "notes_on_the_results": {"notes": ["With 2% less and more volume (steps of 0.02 in ln V), and the shape and atoms relaxed, the pressure changes by +0.41 and −0.33 GPa, which is a bulk modulus of 18.4 GPa. Each 1% of volume changes a by 0.24%, b by 0.28% and c by 0.28%, and the angles too.", "The r²SCAN+rVV10 gap changes by −24 meV when squeezed and by +19 meV when stretched, so dE/d ln V is 1.07 eV and dE/dP is −58.1 meV per GPa.", "The least direct gap changes by −20 meV when squeezed and by +17 meV when stretched, so its dE/d ln V is 0.92 eV and its dE/dP is −50.3 meV per GPa.", "A slope of under 1 eV in the volume is within the method's error, so even its sign is unsure."]}, "run_times": {"this_property": ["r²SCAN+rVV10 relaxation in a fixed cell, 9 runs (42 atoms, 96 k-points): from 37 s (6 steps) to 87 s (9 steps) on 16 vCPUs (AMD EPYC), summing to 9.5 min.", "r²SCAN+rVV10 single point with band energies, 3 runs (42 atoms, 24 k-points): from 12 s (bands at 41 k-points) to 23 s (bands at 77 k-points) on 16 vCPUs (AMD EPYC), summing to 54 s.", "Together these used 2.8 vCPU-hours."]}}